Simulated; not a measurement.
{"formula": "CsAlBr4", "space_group": "Pnma", "property": "Seebeck coefficient against doping and temperature", "of": {"carriers": "holes"}, "method": {"name": "Boltzmann equation at a constant relaxation time, on r²SCAN's bands with spin–orbit coupling and without rVV10", "program": "The DFT code and BoltzTraP2 26.3.1", "known_error": "In our only tests with gaps over 1 eV in r²SCAN, on three oxides and TiCoSb, whose gaps reach 2.2 eV, it fell short of all 14 measured coefficients, typically by a third. Our checks add no k-points between the lines that a note describes, so a value can occasionally be off by several times what they show, above all where many bands cross near an edge, as in a supercell."}, "notes": ["Each mass is that of one parabolic band with as many holes and the same conductivity or Seebeck coefficient.", "The values without an axis are for grains of all orientations side by side.", "While one sign of carrier conducts, the coefficient depends on how the relaxation time changes with energy, and not on its length. The second set of values has scattering in proportion to the density of states, which in doped crystals missed measurements by more, nearly always falling short, and sometimes had the wrong sign.", "Doping only moves the Fermi level in the static crystal's bands, which is crude at 10²¹ per cm³. Phonon drag and polarons are left out, and whether the crystal can be so doped or so heated isn't calculated.", "The remaining notes are on the crystal's structure and ground state.", "The gap of a halide in r²SCAN+rVV10 is typically 25 to 35% too narrow, by our tests."], "caution": "Some of these results are doubtful; see the notes after them.", "structure": {"cell": {"a": 12.082, "b": 7.404, "c": 9.791}, "sites": [["Cs", "4c", 0.1811, 0.25, 0.1731], ["Al", "4c", 0.0727, 0.25, 0.6926], ["Br", "4c", 0.2277, 0.25, 0.5555], ["Br", "4c", 0.4101, 0.25, 0.9291], ["Br", "8d", 0.0818, 0.0002, 0.8335]], "relaxed_in": "r²SCAN+rVV10", "starting_structure": "a measured one from the Crystallography Open Database"}, "values": {"net_doping_per_cm3": [1e+18, 1e+19, 1e+20, 1e+21], "seebeck_coefficient_microvolt_per_K": {"300 K": [664, 466, 270, 91], "600 K": [742, 544, 346, 154], "900 K": [787, 589, 391, 196]}, "seebeck_coefficient_with_scattering_by_density_of_states_microvolt_per_K": {"300 K": [614, 416, 220, 48], "600 K": [696, 497, 300, 107], "900 K": [745, 546, 348, 153]}, "seebeck_coefficient_by_axis_microvolt_per_K": {"a": {"300 K": [620, 422, 225, 74], "600 K": [739, 541, 345, 173], "900 K": [803, 605, 407, null]}, "b": {"300 K": [668, 470, 274, 87], "600 K": [737, 539, 341, 147], "900 K": [781, 582, 384, 188]}, "c": {"300 K": [668, 470, 277, 143], "600 K": [777, 579, 382, 194], "900 K": [817, 619, 421, 224]}}, "conductivity_over_relaxation_time_1e18_per_ohm_m_s": {"300 K": [0.0072, 0.072, 0.69, 5.0], "600 K": [0.0041, 0.041, 0.4, 3.3], "900 K": [0.0027, 0.027, 0.27, 2.3]}, "conductivity_over_relaxation_time_by_axis_1e18_per_ohm_m_s": {"a": {"300 K": [0.002, 0.02, 0.18, 0.82], "600 K": [0.00092, 0.0091, 0.088, 0.69], "900 K": [0.00062, 0.0062, 0.061, null]}, "b": {"300 K": [0.018, 0.18, 1.7, 13], "600 K": [0.01, 0.1, 0.99, 8.0], "900 K": [0.0064, 0.064, 0.63, 5.5]}, "c": {"300 K": [0.002, 0.02, 0.19, 1.4], "600 K": [0.0014, 0.014, 0.14, 1.2], "900 K": [0.0011, 0.011, 0.1, 0.98]}}, "fermi_level_below_the_valence_band_top_eV": {"300 K": [-0.14, -0.08, -0.02, 0.06], "600 K": [-0.35, -0.23, -0.11, 0.02], "900 K": [-0.58, -0.4, -0.23, -0.04]}, "conductivity_mass_in_electron_masses": {"300 K": [3.9, 3.9, 4.1, 5.6], "600 K": [6.8, 6.8, 7.0, 8.5], "900 K": [10, 10, 11, 12]}, "seebeck_mass_in_electron_masses": {"300 K": [3.7, 3.7, 3.7, 3.2], "600 K": [3.4, 3.4, 3.4, 3.2], "900 K": [3.2, 3.2, 3.2, 3.1]}, "highest_power_factor_over_relaxation_time_1e10_W_per_m_K2_s": {"300 K": 6.3, "600 K": 8.3, "900 K": 8.9}, "doping_at_that_power_factor_per_cm3": {"300 K": 3e+20, "600 K": 6e+20, "900 K": 1e+21}, "seebeck_coefficient_at_that_power_factor_microvolt_per_K": {"300 K": 179, "600 K": 191, "900 K": 196}, "gap_of_these_bands_eV": 5.04}, "ground_state": {"method": "r²SCAN+rVV10", "program": "dft", "energy_above_hull_meV_per_atom": 5, "magnetic_order": "none"}, "notes_on_the_results": {"notes": ["The bands have a gap of 5.04 eV, against a gap of 5.11 eV without spin–orbit coupling.", "The sums count the calculated bands' states within 1.2 eV of the band edges, with BoltzTraP2's limit on the Fermi function's argument (fd._FD_XMAX) set to 60. For the second set, our script finds the mean squared velocity at each energy in bins of 0.005 meV, on up to eight randomly shifted k-meshes.", "BoltzTraP2 interpolated the bands from 168 k-points that symmetry leaves distinct, and misses further points near the edges by about 1 meV. The crystal's lattice planes lie up to 12.1 Å apart, so each k-point near a band edge was put on a line of 12 across the zone, at right angles to those planes. As a check, the sums were repeated with lines of half as many, and with a Fourier series that is smoother from one line to the next, each time with other random shifts. That changes the given tables of Seebeck coefficients and conductivities by 5% or less, with a coefficient's size taken as at least 86 μV/K and at most 500. Any that it changes by over 5%, or doesn't give, is null, as is an axis's coefficient wherever its conductivity is. So is any mass or power factor that rests on one, or itself changes by over 10%, or whose best doping isn't settled.", "The highest power factor is sought among the dopings of 10¹⁷ to 10²¹ per cm³ that give the coefficient the carriers' own sign, and leave the Fermi level within 0.5 eV of the gap. At 900 K it is still rising at one of those limits.", "The remaining notes are on the crystal's structure and ground state.", "The crystal lies 5 meV per atom above another structure of this formula, one built by analogy with a form of CsTlBr₄, in space group P2_12_12_1."]}, "run_times": {"this_property": ["r²SCAN single point (24 atoms, 12 k-points): 19 s on 4 vCPUs (AMD EPYC).", "r²SCAN single point (24 atoms, 54 k-points): 12 s on 16 vCPUs (AMD EPYC).", "r²SCAN single point with band energies (24 atoms, 12 k-points, bands at 47 k-points): 18 s on 16 vCPUs (AMD EPYC).", "r²SCAN single point with band energies (24 atoms, 12 k-points, bands at 4 k-points): 31 s on 4 vCPUs (Intel Xeon).", "r²SCAN+SOC single point with band energies, 3 runs (24 atoms, 12 k-points): from 19 s (bands at 16 k-points) to 45 s (bands at 21 k-points) on 16 vCPUs, summing to 1.8 min.", "r²SCAN+SOC single point with band energies (24 atoms, 12 k-points, bands at 104 k-points): 3.6 min on 16 vCPUs (Intel Xeon).", "BoltzTraP2, band interpolation and Boltzmann transport, 3 runs (24 atoms, 29 bands): from 15 s (123 irreducible k-points) to 21 s (168 irreducible k-points) on 4 vCPUs (AMD EPYC), summing to 52 s.", "Together these used 1.7 vCPU-hours."]}}